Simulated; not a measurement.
{"molecule": "Mo(NH3)", "what": "The cross section and rate for the ionisation of amminemolybdenum by electrons, with its polarisability, in the gas", "formula": "H3MoN", "ligands": {"NH3": "ammine"}, "about": "Each species is calculated as one molecule in vacuum, in its lowest form found. Molecules are chosen to fill series, and some have never been made.", "series": ["The ions of M(NH3), in the gas", "The ions of MoL (L neutral), in the gas", "The ions of Mo(CO)ₙ(NH3), in the gas"], "method": {"structure": "The lowest form found of the neutral, a septet, from starts that the learned potential OrbMol-v2 proposed. It was relaxed in ωB97X-D3(BJ), in PySCF.", "cross_section": "The binary-encounter-Bethe (BEB) model of Kim and Rudd (Phys. Rev. A 50, 3954), a formula with no fitted constant, on the binding and kinetic energies of Hartree–Fock orbitals from PySCF 2.15.1. Those are in def2-TZVP. The level with the largest share (95%) of the orbital that ωB97X-D3(BJ)'s ion lacks is moved to ωB97M-V's vertical ionisation energy, as is any that lies above that, and the others keep Hartree–Fock's energies, which are often too deep. The rates depend strongly on those levels, so they're rougher than the peak. It's the total over all the ions that a collision gives, but leaves out excitation followed by autoionisation. Orbitals of like energies are listed together. Atoms beyond Ne have that basis uncontracted, and SBKJC core potentials, after Huo and Kim (Chem. Phys. Lett. 319, 576). Ionisation from those cores is left out.", "on_G₀W₀'s_levels": "The same sum, on ωB97X-D3(BJ)'s orbitals in that basis, with their binding energies from PySCF's G₀W₀ (density-fitted, by analytic continuation), and with no level moved. Each estimates a band of the photoelectron spectrum, without spin–orbit coupling, though beyond about 20 eV a real band often breaks up into satellites. Levels that DFT puts deeper than 40 eV only keep DFT's energies, and are marked so. A level's make-up is Löwdin's, in the free atoms' orbitals. Each spin has levels of its own, which only roughly stand for the ion's multiplets.", "dipole_and_polarisability": "ωB97M-V without its VV10 term, in PySCF, with all electrons in x2c-TZVPPall and diffuse functions. The polarisability is the electronic part alone, from the dipole in small static fields."}, "checks_against_measurements": ["On 1 measured peak cross section of a transition metal's compound, BEB on Hartree–Fock's levels is off by 0.30 Å² (2.0%), but that is too few to judge. BEB on G₀W₀'s levels is off by 9.7%.", "The rates, and the cross sections away from the peak, aren't checked.", "On 23 measured first photoelectron bands of transition metals' compounds (mostly closed shells), G₀W₀ is off by a mean of 0.25 eV (2.6%) and at most 0.7 eV, which passes the limit of 5% that was set beforehand. Their deeper levels aren't checked.", "On 16 measured polarisabilities (of hydrides, halides, three metallocenes and OsO4), ωB97M-V is off by a mean of 0.31 Å³ (3.6%), which passes the limit of 6% that was set beforehand, as do its trends. It had no case like this one, so this counts as unchecked."], "doubts": ["Some of these results are doubtful; see the notes after them."], "vertical_ionisation_energy_eV": {"ωB97M-V": 5.42, "PBE0-D3(BJ)": 5.63, "r²SCAN-D4": 5.78, "B2GP-PLYP-D3(BJ)": 5.48, "CCSD(T)": 5.61}, "Hartree–Fock_orbitals_[binding_eV,kinetic_eV,electrons]": [[5.2, 12.0, 1, "moved to the ionisation energy"], [8.0, 46.7, 1], [8.7, 50.6, 4], [13.7, 41.9, 1], [14.1, 40.5, 1], [18.6, 35.8, 4], [32.6, 49.1, 2], [42.6, 50.9, 3], [51.0, 49.0, 3], [74.8, 33.0, 1], [81.1, 32.0, 1], [424.4, 601.9, 2]], "BEB_cross_section_Å²": {"8 eV": 1.28, "10 eV": 2.57, "12 eV": 3.81, "15 eV": 5.27, "20 eV": 7.06, "30 eV": 9.16, "50 eV": 10.3, "70 eV": 10.3, "100 eV": 9.67, "200 eV": 7.43, "500 eV": 4.3, "1000 eV": 2.59}, "its_peak": {"eV": 58, "Å²": 10.4}, "BEB_rate_coefficient_for_Maxwellian_electrons_m³_per_s": {"kT = 2 eV": {"value": 3.2e-15, "with_the_methods'_highest_and_lowest_ionisation_energies": [2.5e-15, 3.2e-15]}, "kT = 3 eV": {"value": 1.2e-14, "with_the_methods'_highest_and_lowest_ionisation_energies": [9.9e-15, 1.2e-14]}, "kT = 5 eV": {"value": 3.8e-14, "with_the_methods'_highest_and_lowest_ionisation_energies": [3.5e-14, 3.8e-14]}, "kT = 10 eV": {"value": 1.2e-13, "with_the_methods'_highest_and_lowest_ionisation_energies": [1.1e-13, 1.2e-13]}}, "on_G₀W₀'s_levels": {"G₀W₀_levels_[binding_eV,kinetic_eV,electrons,make-up]": [[5.5, 18.3, 1, "74% Mo 5s"], [7.0, 41.3, 1, "77% Mo 4d"], [7.2, 50.2, 2, "99% Mo 4d"], [7.4, 49.8, 2, "100% Mo 4d"], [12.5, 41.8, 1, "87% N 2p"], [12.9, 41.1, 1, "82% N 2p"], [17.7, 36.6, 4, "65% N 2p, 32% H 1s"], [28.8, 49.9, 2, "60% N 2s, 36% H 1s"], [40.1, 50.6, 3, "100% Mo 4p", "DFT's"], [44.0, 49.7, 3, "100% Mo 4p", "DFT's"], [67.6, 33.1, 1, "100% Mo 4s", "DFT's"], [70.7, 32.8, 1, "100% Mo 4s", "DFT's"], [393.1, 601.4, 2, "100% N 1s", "DFT's"]], "BEB_cross_section_Å²": {"8 eV": 1.36, "10 eV": 3.05, "12 eV": 4.44, "15 eV": 6.15, "20 eV": 8.23, "30 eV": 10.6, "50 eV": 11.9, "70 eV": 11.9, "100 eV": 11.1, "200 eV": 8.5, "500 eV": 4.88, "1000 eV": 2.93}, "its_peak": {"eV": 58, "Å²": 12.0}, "BEB_rate_coefficient_for_Maxwellian_electrons_m³_per_s": {"kT = 2 eV": 3.4e-15, "kT = 3 eV": 1.3e-14, "kT = 5 eV": 4.4e-14, "kT = 10 eV": 1.3e-13}, "agreement": "Its first level, at 5.50 eV, is 1% above ωB97M-V's vertical ionisation energy. Its peak is 15% above that on Hartree–Fock's levels, and its rate at kT = 3 eV is 12% above theirs."}, "in_ωB97M-V": {"dipole_moment_D": 5.39, "mean_polarisability_Å³": 18.1}, "atoms_in_ωB97X-D3(BJ)_Å": "Mo 0.000 0.000 0.000; N -0.705 1.479 -1.928; H -1.617 1.891 -1.764; H -0.759 0.955 -2.795; H -0.048 2.239 -2.071", "notes_on_the_results": {"doubts": ["The quintet of Mo(NH3) lies too close to its septet to be sure of its spin."]}, "run_times": ["ωB97X-D3(BJ) relaxations of a neutral species, with its vibrations, and its single points in four functionals and with spin–orbit coupling, and its ions at that structure, its Hartree–Fock orbitals and its dipole in small fields, in PySCF (5 atoms): 441 s on 4 vCPUs (AMD EPYC).", "ωB97X-D3(BJ) single points of a neutral and its cation, with the neutral's Hartree–Fock orbitals and G0W0 levels, in PySCF (5 atoms): 44 s on 4 vCPUs (Intel Xeon)."]}